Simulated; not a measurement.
{"formula": "Nb2Fe3Co", "space_group": "P6_3/mmc", "property": "magnetic ground state among collinear orders", "method": {"name": "r²SCAN", "program": "dft", "known_error": "On metals of V to Ni other than oxides and halides in our tests, it told rightly whether a magnet has a net moment or is an antiferromagnet in 82 of 96, made strong magnets' net moments 14% too large on average, and gave moments to 13 of 22 that have no magnetic order. Its competing phases and elements may have used any of our builds. Put on one zero, their energies agreed within 0.13 meV per atom in nine of ten, but about one magnetic run in fifty ended in another state."}, "notes": ["The moments are spins alone, and a site's is that within a sphere whose radius is about 0.4 of its atom's shortest bond.", "The polarisation is averaged over about 0.1 eV.", "Moments that are too large can reverse the polarisation's sign, as they do in iron.", "r²SCAN puts the magnetic metals Cr, Fe and Co too low in energy beside many of their compounds, so one that has been made can seem unstable, most of all where that element is among its competing phases.", "In our tests r²SCAN made most magnetic metals' net moments too large, a few by over half. A weak moment can be several times too large, and even a large one may not be real."], "caution": "Some of these results are doubtful; see the notes after them.", "structure": {"cell": {"a": 4.884, "c": 7.894}, "sites": [["Nb", "4f", "1/3", "2/3", 0.0558], ["Fe", "6h", 0.8315, 0.663, 0.25], ["Co", "2a", 0, 0, 0]], "relaxed_in": "r²SCAN", "starting_structure": "a calculated one from the Alexandria database"}, "values": {"magnetic_order": "ferromagnetic", "kind_of_order_is_decided_in_this_method": true, "net_moment_μB_per_formula_unit": 8.88, "magnetisation_T": 1.27, "site_moments_μB": {"Nb": -0.09, "Fe": 2.62, "Co": 1.83}, "spin_polarisation_at_fermi_level_percent": 18, "list_of_orders": [{"order": "parallel spins", "energy_meV_per_magnetic_atom": 0}, {"order": "spins opposed in none of the Fe–Fe pairs at 2.42 Å and 1/3 of the Co–Fe pairs at 2.43 Å", "energy_meV_per_magnetic_atom": 19.3}, {"order": "spins opposed in none of the Fe–Fe pairs at 2.42 Å and half of the Co–Fe pairs at 2.43 Å (1.4 μB on Co)", "energy_meV_per_magnetic_atom": 40}]}, "ground_state": {"method": "r²SCAN", "program": "dft", "energy_above_hull_meV_per_atom": 52}, "notes_on_the_results": {"notes": ["By their coarse meshes of k-points, the list's energies can be several meV off.", "This is the lowest state found from ten collinear starts. The list's distances and energies, per Fe or Co atom, are from rougher runs with fewer k-points, on the structure relaxed from parallel spins. With the two compared states relaxed and with the full k-points, the best other state lies 4.3 meV per Fe or Co atom higher. The list leaves out further states, from +44 up.", "The best other state, which lay at +19.3 meV per Fe or Co atom in the rougher runs, has relaxed into a structure that differs from the ground state's by a strain of up to 2.4% and shifts of up to 0.04 Å. A start with parallel spins that is relaxed from there reaches no clearly lower form."]}}